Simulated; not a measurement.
{"formula": "CsTmCdTe3", "space_group": "Cmcm", "property": "orbital make-up of the electronic states", "method": {"name": "r²SCAN+rVV10, with Löwdin's projections of the states", "program": "our DFT code", "known_error": "In our tests on 61 crystals, our DFT code and VASP agreed within 0.05 eV on a centre and 1 point on a share nine times in ten, but another choice of orbitals often changes a share by 10 to 60% of itself, and typically moves a centre by 0.1 eV, or by 0.3 for an early metal's d and 0.7 for a metal's p."}, "notes": ["Our DFT code projects the states on free atoms' orbitals, made orthogonal by Löwdin's method, and our own script averages over energy, so counts and shares are approximate.", "A shell's centre is the mean energy of the middle 80% of its filled states, over all its element's atoms, and its marks are the means around their 10% and 90% points. Its count includes its share of the bonds, so a formally empty shell has one too.", "In our tests against measurement (in arXiv:1505.05245 and arXiv:2007.11150), r²SCAN put the d states of Zn and Cd 1.6 to 3.2 eV too high.", "Energies are from the valence-band top, and states are counted down to −17 eV. A shell may have gaps between its marks, so its centre is a mean and needn't be a level. Weight in a distant band can pull a mark far out, and the centre too.", "The shares of the highest filled and the lowest empty state are means over any states that are degenerate with them. Those within 0.3 eV can differ, since a flatter band nearby can outweigh that state.", "The rest of the states lies in shells that aren't named, such as most elements' outer s, or in no orbital, as between the atoms. Most metals' empty p shells aren't projected on, so their neighbours' counts and shares take in part of that weight.", "The empty d shell of Cs isn't projected on, so the other atoms' shares take in part of that weight.", "The d shell of Tm is wide enough to take in part of the neighbours' states, so its weight in the filled states can be too high.", "These states are calculated without spin–orbit coupling, which would split Cs 5p and Te 5p.", "The remaining notes are on the crystal's structure and ground state.", "Tm is calculated as trivalent, with its 4f electrons held in the core, so their moment and levels are left out. Its PAW file is pslibrary's, regenerated with an added f projector that was set by agreement with VASP.", "Tm's empty 4f level may really lie below the conduction band, and narrow the gap.", "The gap in r²SCAN+rVV10 is typically 20 to 30% too narrow, by our tests.", "With spin–orbit coupling a gap in r²SCAN+rVV10 is usually too narrow, so it needn't be nearer the real one than the gap without.", "The ground state's values with spin–orbit coupling are our DFT code's without it, plus the changes that VASP finds in r²SCAN, since our DFT code can't add it with our PAW files that hold 4f electrons in the core."], "caution": "The crystal's structure or ground state is in some doubt; see the notes after the results.", "structure": {"cell": {"a": 4.453, "b": 16.736, "c": 11.683}, "sites": [["Cs", "4c", 0, 0.2509, 0.25], ["Tm", "4a", 0, 0, 0], ["Cd", "4c", 0, 0.5418, 0.25], ["Te", "4c", 0, 0.9363, 0.25], ["Te", "8f", 0, 0.3766, 0.5427]], "relaxed_in": "r²SCAN+rVV10", "starting_structure": "a measured one from the Crystallography Open Database"}, "values": {"filled_shells": {"Cs 5p": {"electrons_per_atom": 6.0, "centre_eV": -8.61, "lower_mark_eV": -8.9, "upper_mark_eV": -8.3}, "Tm 5d": {"electrons_per_atom": 1.9, "centre_eV": null, "lower_mark_eV": null, "upper_mark_eV": -1.2}, "Cd 4d": {"electrons_per_atom": 10.0, "centre_eV": -8.59, "lower_mark_eV": -9.1, "upper_mark_eV": -8.3}, "Te 5s": {"electrons_per_atom": 1.8, "centre_eV": -10.56, "lower_mark_eV": -11.2, "upper_mark_eV": -7.7}, "Te 5p": {"electrons_per_atom": 4.9, "centre_eV": -1.9, "lower_mark_eV": -3.7, "upper_mark_eV": -0.7}}, "shares_within_0.3_eV_of_the_valence_band_top_percent": {"Te 5p": 94, "Tm 5d": 2, "Cd 4d": 1, "the rest": 2}, "shares_within_0.3_eV_of_the_conduction_band_bottom_percent": {"Tm 5d": 65, "Te 5p": 8, "Te 5s": 1, "the rest": 26}, "shares_of_the_highest_filled_state_percent": {"Te 5p": 97, "Cd 4d": 1, "the rest": 1}, "shares_of_the_lowest_empty_state_percent": {"Tm 5d": 65, "Te 5p": 4, "Te 5s": 1, "the rest": 30}}, "ground_state": {"method": "r²SCAN+rVV10", "program": "our DFT code", "energy_above_hull_meV_per_atom": 0, "magnetic_order_without_4f_moments": "none"}, "notes_on_the_results": {"notes": ["Part of Tm 5d lies far down, among the s bands, which pull its lower mark down to −9.6 eV, and can pull its centre too, which comes out at −2.80 eV, so neither is given as a value.", "The highest energy at which Cs 5p holds most of the states is −8.85 eV, with no empty range between that and the next filled states.", "The remaining notes are on the crystal's structure and ground state.", "The ground state's band edges weren't searched for again with spin–orbit coupling, so its gap with that may be too wide."]}, "run_times": {"this_property": ["Our DFT code, r²SCAN+rVV10 single point with density of states (12 atoms, 108 k-points, 845-point k-mesh for the density of states): 36 s on 16 vCPUs (AMD EPYC)."]}}